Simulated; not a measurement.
{"formula": "Ti3Si", "space_group": "Cmcm", "property": "electric field gradients and quadrupole couplings", "method": {"name": "r²SCAN", "program": "dft", "known_error": "In our tests on 74 crystals, none a known magnet or with a U, 83 quadrupole couplings lay typically 10% from the measured ones, but small ones can be far off, and in four salts with nearly degenerate d orbitals Fe's Mössbauer splittings were mostly 1.6 to 3 times too large."}, "notes": ["The gradients are for atoms at rest. Vzz is the tensor's principal value of largest size. A coupling is the size of eQVzz/h, for the isotope's tabulated quadrupole moment Q (Stone, IAEA, INDC(NDS)-0833, 2021). A site's number counts its element's sites in the structure's order.", "The gradients are those of the magnetic state, whose order, uneven filling of the orbitals or slight distortion can give a site a gradient or an asymmetry that the structure's symmetry forbids. Where it makes a site's atoms differ, the largest is given. An NQR line leaves out the hyperfine field of that order, which would split it."], "caution": "Some of these results are doubtful; see the notes after them.", "structure": {"cell": {"a": 5.926, "b": 9.376, "c": 4.479}, "sites": [["Ti", "4c", 0, 0.1457, 0.25], ["Ti", "8g", 0.2297, 0.4032, 0.25], ["Si", "4c", 0, 0.6689, 0.25]], "relaxed_in": "r²SCAN", "starting_structure": "a calculated one from the Open Quantum Materials Database"}, "values": {"sites": {"Ti1": {"Vzz_1e21_V_per_m2": 2.46, "asymmetry": 0.97, "Vzz_axis": "along a (towards a neighbouring Si)", "isotope": "49Ti", "quadrupole_coupling_size_MHz": 14.7, "highest_NQR_line_MHz": 2.83}, "Ti2": {"Vzz_1e21_V_per_m2": -3.91, "asymmetry": 0.71, "Vzz_axis": "at 56° to its shortest bond (to Si)", "isotope": "49Ti", "quadrupole_coupling_size_MHz": 23.4, "highest_NQR_line_MHz": 4.74}, "Si": {"Vzz_1e21_V_per_m2": -1.45, "asymmetry": 0.49}}}, "ground_state": {"method": "r²SCAN", "program": "dft", "energy_above_hull_meV_per_atom": 47, "magnetic_order": "antiferromagnetic"}, "notes_on_the_results": {"notes": ["At Si, a coarser mesh of k-points may change the gradient by up to a quarter, or by 0.04 × 10²¹ V/m² where it is small.", "Where the asymmetry is near 1, Vzz's sign and axis say little.", "The remaining notes are on the crystal's structure and ground state.", "Another structure of this formula, one from the Materials Project in space group P4_2/n, lies 39 meV per atom below the crystal.", "Only some starts reach its moments, and DFT often gives such a metal moments that the real one lacks, so this one's may not be real."]}, "run_times": {"this_property": ["r²SCAN single point with electric field gradients, 2 runs (16 atoms, spin-polarised): 59 s (378 k-points) and 85 s (770 k-points) on 16 vCPUs (AMD EPYC)."]}}